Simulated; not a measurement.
{"formula": "NpI3Cl", "space_group": "Cmcm", "property": "effective masses", "method": {"name": "r²SCAN+rVV10 without spin–orbit coupling or phonons, as the bare bands' conductivity masses, averaged over each edge's carriers at 300 K", "program": "The DFT code and BoltzTraP2 26.3.1", "known_error": "We have no test on magnets or on bands as narrow as its electrons', whose masses depend strongly on the functional, and whose real carriers often hop as small polarons."}, "notes": ["A carrier's mass is the harmonic mean over directions.", "The distance to the next band is the least at one k-point, among the states within 0.1 eV of the edge.", "The moments are held in their order, which a real crystal may have lost at 300 K. Another order, even of nearly the same energy, can halve or double a heavy mass.", "Values are capped at 50 mₑ. A heavier mass is only rough, and the interpolation's noise can make it far too light.", "In reality an actinide's 5f bands are much changed by spin–orbit coupling and by correlation, which are left out, so the figures for any edge that is made of them are only a rough guide.", "The remaining notes are on the crystal's structure and ground state.", "A partly filled 5f shell has several states in r²SCAN, and a calculation can end in one that is up to 0.1 eV per atom above the lowest, with another gap and another ranking of the magnetic orders.", "The ground state's moments on neptunium are the spins alone, without the orbital moments that spin–orbit coupling brings. The real moments on neptunium, and their order, may be quite different, or they may vanish.", "r²SCAN puts the filled 5f levels of neptunium too high and the empty ones too low, so the real gap may be much wider than r²SCAN's, as it was by 1.5 to 2 eV in our tests of three dioxides.", "With spin–orbit coupling a gap in r²SCAN+rVV10 is usually too narrow, so it needn't be nearer the real one than the gap without.", "r²SCAN+rVV10 can choose the wrong magnetic order, or give one to a crystal that really has none."], "caution": "Some of these results are doubtful; see the notes after them.", "structure": {"cell": {"a": 4.399, "b": 17.022, "c": 11.018}, "sites": [["Np", "4c", 0, 0.1238, 0.25], ["I", "4c", 0, 0.9535, 0.25], ["I", "8f", 0, 0.3759, 0.5555], ["Cl", "4c", 0, 0.2698, 0.25]], "relaxed_in": "r²SCAN+rVV10", "starting_structure": "a calculated one from the Alexandria database"}, "values": {"electron_mass_mₑ": 14, "electron_masses_by_direction_mₑ": {"along a": 5.0, "along b": "over 50", "along c": "over 50"}, "electron_density_of_states_mass_mₑ": 16, "effective_density_of_conduction_states_at_300_K_per_cm3": 1.6e+21, "distance_to_the_next_conduction_band_of_its_spin_eV": 0.0, "hole_mass_mₑ": 2.8, "hole_masses_by_direction_mₑ": {"along a": 0.96, "along c": "over 50", "along b": "over 50"}, "hole_density_of_states_mass_mₑ": 4.4, "effective_density_of_valence_states_at_300_K_per_cm3": 2.3e+20, "distance_to_the_next_valence_band_of_its_spin_eV": 0.01}, "ground_state": {"method": "r²SCAN+rVV10", "program": "dft", "energy_above_hull_meV_per_atom": 83, "magnetic_order": "antiferromagnetic", "kind_of_order_is_decided_in_this_method": false}, "notes_on_the_results": {"notes": ["Electrons: 4.95 mₑ along a, 350 along b and 460 along c, with a harmonic mean of 14.5. Their density-of-states mass, with all bands and valleys, is 15.6 mₑ. At the edge's own wavevector, the next band of its spin lies 0.02 eV higher. Among the states within 0.1 eV of the edge, that vertical distance falls to zero.", "Holes: 0.96 mₑ along a, 58 along c and 180 along b, with a harmonic mean of 2.83. Their density-of-states mass, with all bands and valleys, is 4.44 mₑ. At the edge's own wavevector, the next band of its spin lies 0.05 eV lower. Among the states within 0.1 eV of the edge, that vertical distance falls to about 0.01 eV.", "The gap of these bands, 1.06 eV, is well under HSE06's, 1.94, so their edges may be other states than the real ones, or have other shapes.", "The magnetic cell is twice as large as the crystal's primitive cell. That folds the bands, so the next band can be the same one, brought from another wavevector.", "The remaining notes are on the crystal's structure and ground state.", "The ground state's band edges weren't searched for again with spin–orbit coupling, so its gap with that may be too wide.", "Its orders lie further apart than couplings of spins could put them, mostly by their fillings of the 5f orbitals, so the order is in doubt."]}, "run_times": {"this_property": ["r²SCAN+rVV10 single point with band energies, 6 runs (20 atoms, 96 k-points, spin-polarised): from 5.0 min (bands at 1 k-point) to 14 min (bands at 160 k-points) on 16 vCPUs, summing to 58 min.", "BoltzTraP2, band interpolation and Boltzmann transport (20 atoms, 34 bands, 163 irreducible k-points): 6 s on 4 vCPUs (AMD EPYC).", "Together these used 16 vCPU-hours."]}}